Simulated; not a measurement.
{"formula": "C26H24N2O6", "space_group": "P-1", "property": "band gap under pressure", "method": {"name": "r²SCAN+rVV10, from cells of slightly less and more volume with the shape and atoms relaxed, at 0 K", "program": "dft", "known_error": "In our tests of r²SCAN on nine mostly stiff crystals without moments, the gap's dE/d ln V was on average 1.0 eV from the measured one and its dE/dP 7 meV per GPa, though a soft crystal's error per GPa can be many times that."}, "notes": ["Its molecules, chains or layers are only weakly bound to one another, so the modulus, and any slope per GPa, is rough."], "caution": "Some of these results are doubtful; see the notes after them.", "values": {"gap_slope_with_pressure_meV_per_GPa": -56.6, "gap_slope_with_log_volume_eV": 0.76, "least_direct_gap_slope_with_log_volume_eV": 0.58, "hydrostatic_bulk_modulus_GPa": 13.4}, "structure": {"cell": {"a": 7.774, "b": 8.251, "c": 9.692, "alpha": 94, "beta": 110.21, "gamma": 113.14}, "sites": [["C", "2i", 0.0099, 0.2512, 0.4568], ["C", "2i", 0.0293, 0.3434, 0.9838], ["C", "2i", 0.079, 0.2659, 0.6149], ["C", "2i", 0.1122, 0.3887, 0.4], ["C", "2i", 0.1666, 0.6699, 0.0537], ["C", "2i", 0.1964, 0.5154, 0.0386], ["C", "2i", 0.2261, 0.9348, 0.7892], ["C", "2i", 0.2463, 0.4171, 0.7143], ["C", "2i", 0.2876, 0.5451, 0.5004], ["C", "2i", 0.3517, 0.5587, 0.6585], ["C", "2i", 0.3705, 0.1536, 0.2925], ["C", "2i", 0.402, 0.6877, 0.4492], ["C", "2i", 0.4271, 0.1655, 0.4473], ["H", "2i", -0.0024, 0.155, 0.6564], ["H", "2i", 0.0625, 0.3809, 0.2796], ["H", "2i", 0.1029, 0.9236, 0.8239], ["H", "2i", 0.1961, 0.2139, 0.0112], ["H", "2i", 0.2392, 0.0408, 0.2048], ["H", "2i", 0.2961, 0.8035, 0.0942], ["H", "2i", 0.2842, 0.8387, 0.831], ["H", "2i", 0.2989, 0.4302, 0.835], ["H", "2i", 0.3496, 0.5283, 0.0678], ["H", "2i", 0.3483, 0.0727, 0.8352], ["H", "2i", 0.3349, 0.0561, 0.4843], ["H", "2i", 0.354, 0.6786, 0.3288], ["O", "2i", 0.048, 0.1879, 0.9635], ["O", "2i", 0.1574, 0.9047, 0.6282], ["O", "2i", 0.4323, 0.2692, 0.0962], ["N", "2i", 0.4806, 0.286, 0.2417]], "relaxed_in": "r²SCAN+rVV10", "starting_structure": "a measured one from the Crystallography Open Database"}, "ground_state": {"method": "r²SCAN+rVV10", "program": "dft", "energy_above_hull_meV_per_atom": 260, "band_gap_eV": 1.93, "magnetic_order": "none"}, "notes_on_the_results": {"notes": ["With 2% less and more volume (steps of 0.02 in ln V), and the shape and atoms relaxed, the pressure changes by +0.29 and −0.24 GPa, which is a bulk modulus of 13.4 GPa. Each 1% of volume changes a by 0.67%, b by 0.24% and c by 0.25%, and the angles too.", "The r²SCAN+rVV10 gap changes by −15 meV when squeezed and by +15 meV when stretched, so dE/d ln V is 0.76 eV and dE/dP is −56.6 meV per GPa.", "The least direct gap changes by −11 meV when squeezed and by +12 meV when stretched, so its dE/d ln V is 0.58 eV and its dE/dP is −43.6 meV per GPa.", "A slope of under 1 eV in the volume is within the method's error, so even its sign is unsure.", "The remaining notes are on the crystal's structure and ground state.", "Its volume ends 5% smaller than in the measured structure from which it began. The calculation leaves out thermal and zero-point expansion.", "In our tests on crystals of molecules, so narrow a gap in r²SCAN+rVV10 was typically 25 to 40% narrower than HSE06's, which may itself be too narrow."]}, "run_times": {"this_property": ["r²SCAN+rVV10 relaxation in a fixed cell, 11 runs (58 atoms, 80 k-points): from 38 s (2 steps) to 2.8 min (10 steps) on 16 vCPUs (Intel Xeon), summing to 18 min.", "r²SCAN+rVV10 single point with band energies, 3 runs (58 atoms, 3×3×3 k-mesh, bands at 55 k-points): 21 to 29 s each on 16 vCPUs (Intel Xeon), summing to 73 s.", "Together these used 5.0 vCPU-hours."]}}